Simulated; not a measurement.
{"formula": "C14H12O10Pb2S2", "space_group": "P2_1/c", "property": "effective masses", "method": {"name": "r²SCAN+rVV10 without spin–orbit coupling or phonons, as the bare bands' conductivity masses, averaged over each edge's carriers at 300 K", "program": "The DFT code and BoltzTraP2 26.3.1"}, "notes": ["A carrier's mass is the harmonic mean over directions.", "The distance to the next band is the least at one k-point, among the states within 0.1 eV of the edge.", "Coordinates of k are in the reciprocal axes of the conventional cell.", "The remaining notes are on the crystal's structure and ground state.", "The gap in r²SCAN+rVV10 is typically 20 to 30% too narrow, by our tests."], "caution": "Some of these results are doubtful; see the notes after them.", "values": {"electron_mass_mₑ": 6.2, "electron_masses_by_direction_mₑ": {"at 2° from the normal to the ab plane": 2.7, "at 2° from a": 14, "along b": 20}, "electron_density_of_states_mass_mₑ": 8.4, "effective_density_of_conduction_states_at_300_K_per_cm3": 6.1e+20, "conduction_bottom_at": "near k = (0.25, 0, −0.42)", "distance_to_the_next_conduction_band_eV": 0.0, "hole_mass_mₑ": 3.4, "hole_masses_by_direction_mₑ": {"at 14° from the normal to the ab plane": 1.5, "at 14° from a": 5.1, "along b": 45}, "hole_density_of_states_mass_mₑ": 5.6, "effective_density_of_valence_states_at_300_K_per_cm3": 3.3e+20, "valence_top_at": "zone-boundary point k = (0, 0.5, 0)", "distance_to_the_next_valence_band_eV": 0.0}, "structure": {"cell": {"a": 10.34, "b": 12.597, "c": 6.642, "beta": 95.81}, "sites": [["Pb", "4e", 0.0323, 0.1386, 0.3489], ["H", "4e", 0.2468, 0.6436, 0.5803], ["H", "4e", 0.3234, 0.7298, 0.7665], ["H", "4e", 0.2964, 0.1926, 0.2122], ["H", "4e", 0.3436, 0.5884, 0.7889], ["H", "4e", 0.3355, 0.5393, 0.1499], ["H", "4e", 0.502, 0.6659, 0.0597], ["C", "4e", 0.1576, 0.6464, 0.8516], ["C", "4e", 0.2768, 0.6527, 0.7419], ["C", "4e", 0.3463, 0.0784, 0.9964], ["C", "4e", 0.3682, 0.1359, 0.1724], ["C", "4e", 0.4232, 0.5514, 0.251], ["C", "4e", 0.4411, 0.0066, 0.9345], ["C", "4e", 0.484, 0.1216, 0.2997], ["O", "4e", 0.0982, 0.7311, 0.8904], ["O", "4e", 0.1187, 0.5576, 0.9107], ["O", "4e", 0.1164, 0.1639, 0.966], ["O", "4e", 0.1374, 0.5191, 0.356], ["O", "4e", 0.2125, 0.1279, 0.6548], ["S", "4e", 0.1912, 0.0882, 0.8561]], "relaxed_in": "r²SCAN+rVV10", "starting_structure": "a measured one from the Crystallography Open Database"}, "ground_state": {"method": "r²SCAN+rVV10", "program": "dft", "energy_above_hull_meV_per_atom": 176, "magnetic_order": "none"}, "notes_on_the_results": {"notes": ["Two bands meet at the valence top, to within 5 meV."], "on_the_method": {"known_error": "We have no test on bands as narrow as its electrons' and holes', whose masses depend strongly on the functional, and whose real carriers often hop as small polarons."}}, "run_times": {"this_property": ["r²SCAN+rVV10 single point with band energies, 6 runs (80 atoms, 12 k-points): from 17 s (bands at 1 k-point) to 1.8 min (bands at 320 k-points) on 16 vCPUs (AMD EPYC), summing to 6.0 min.", "BoltzTraP2, band interpolation and Boltzmann transport (80 atoms, 7 bands, 358 irreducible k-points): 3 s on 4 vCPUs (AMD EPYC).", "Together these used 97 vCPU-minutes."]}}